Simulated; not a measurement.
{"formula": "HfAgIn2", "space_group": "P4/mmm", "property": "Bader charges", "method": {"name": "r²SCAN, with Bader's analysis of the density", "program": "our DFT code", "known_error": "In our tests on over 100 crystals, our DFT code's and VASP's mean charges of an element differed by 0.01 e in the median, and by about 0.3 e at most, in perchlorates, where our DFT code's match a calculation with all the electrons."}, "notes": ["A Bader charge is not an oxidation state: in a salt it's usually smaller, and in an alloy it also counts how the atoms share the space.", "Our own script averages the atoms' charges, and gives any maximum of the density on a bond between two like atoms of a non-metal or metalloid to those atoms.", "Electrons between the atoms, as in an electride, count as an atom's unless the density has a maximum there.", "The values leave out spin–orbit coupling."], "caution": "The crystal's structure or ground state is in some doubt; see the notes after the results.", "values": {"mean_charges_e": {"Hf": 0.79, "Ag": -0.29, "In": -0.25}, "mean_basin_volumes_Å3": {"Hf": 18.6, "Ag": 19.7, "In": 22.0}}, "structure": {"cell": {"a": 3.16, "c": 8.248}, "sites": [["Hf", "1a", 0, 0, 0], ["Ag", "1b", 0, 0, 0.5], ["In", "2h", 0.5, 0.5, 0.26]], "relaxed_in": "r²SCAN", "starting_structure": "a calculated one from the Alexandria database"}, "ground_state": {"method": "r²SCAN", "program": "our DFT code", "energy_above_hull_meV_per_atom": 61, "magnetic_order": "none"}, "notes_on_the_results": {"notes": ["The remaining notes are on the crystal's structure and ground state.", "Another structure of this formula, one from Alexandria in space group P4/mmm too but with its atoms arranged differently, lies 49 meV per atom below the crystal."]}, "run_times": {"this_property": ["Our DFT code, r²SCAN single point with Bader charges (4 atoms, 2,560 k-points): 32 s on 4 vCPUs (Intel Xeon)."]}}